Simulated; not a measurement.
{"formula": "ZrCr2", "space_group": "I4_1/amd", "property": "the elastic constants, and the bulk, shear and Young's moduli", "method": {"name": "small strains, starting from the crystal as relaxed in SCAN", "program": "VASP 6.6.1", "run_in": "SCAN", "as_run": ["VASP strained the relaxed crystal, in SCAN."], "in_general": "The cell is strained slightly along each independent direction, its atoms are relaxed, and the elastic constants are read from the stresses, in the ground state's own method and magnetic order. The moduli are Hill's means for a dense polycrystal at 0 K. They say how a perfect crystal gives at first, and nothing of when it yields or breaks. Our DFT code, VASP or ABINIT gives the forces and stresses, and our own scripts fit the constants to them. Outside our DFT code they also relax the atoms, and they correct VASP's stress for its cutoff."}, "notes": ["VASP strained the relaxed crystal, in SCAN."], "caution": "Some of these results are doubtful; see the notes after them.", "values": {"bulk_modulus_in_GPa": null, "shear_modulus_in_GPa": null, "Young's_modulus_in_GPa": null}, "structure": {"origin_choice": 2, "cell": {"a": 5.347, "c": 6.889}, "sites": [["Zr", "4a", 0, 0.75, 0.125], ["Cr", "8d", 0, 0, 0.5]], "relaxed_in": "SCAN", "starting_structure": "a measured one from the Crystallography Open Database"}, "notes_on_the_results": {"notes": ["Stiffness: no reliable result. A strained cell lies 1.9 meV per atom lower than it would if its stress were linear in the strain, so the stresses give no reliable elastic constants. That can happen where a strain lets an open shell's orbitals or spins settle into another state, or where the crystal is near an instability.", "A linear fit to the stresses all the same gives, in GPa, C₁₁ = 150, C₁₂ = 50.1, C₁₃ = 37.6, C₃₃ = 164, C₄₄ = 40.2, C₆₆ = 50.9 (atoms relaxed under strains of about 2%, x along a and y in the plane of a and b). Hill's mean of those gives a bulk modulus of 79.4 GPa and a shear modulus of 48.2 GPa. These numbers may be far off, and don't count as results."]}, "run_times": {"this_calculation": ["The learned potential PET-OMat, finite-difference Hessian to precondition DFT's relaxation, 5 runs (6 atoms): 1 to 12 s each on 4 vCPUs (AMD EPYC), summing to 46 s.", "VASP, SCAN relaxation in a fixed cell for the elastic constants, 5 runs (6 atoms, 13×13×13 k-mesh, spin-polarised): from 15 min (1 step) to 73 min (3 steps) on 32 vCPUs, summing to 3.9 h.", "Together these used 126 vCPU-hours."]}}